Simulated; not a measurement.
{"formula": "LuAcS3", "space_group": "Cmcm", "property": "relaxed structure and formation energy", "method": {"name": "r²SCAN", "program": "dft", "known_error": "On compounds other than oxides and halides in our tests, it missed measured formation enthalpies by 0.06 eV per atom and volumes by 1.6% on average."}, "notes": ["A learned potential took the relaxation's first steps, and DFT finished it. No distortion of lower symmetry was looked for, except any that an order of spins or orbitals brings, so the crystal may be unstable against one.", "The values with spin–orbit coupling rest on a further run, with no atom moved. All the others leave it out.", "The hull is built from a list of measured and predicted phases of these elements, in the same method. Most of those were relaxed by a learned potential and then loosely by DFT, which in a few left the potential's cell as it was.", "A label such as S1 counts that element's sites, in the structure's order.", "The formation energy is relative to hcp Lu (ferromagnetic in r²SCAN, unlike the real metal; the moments lower that metal by about 25 meV per Lu atom), fcc Ac and orthorhombic S₈.", "Actinium has no stable isotope, so this crystal is radioactive.", "The gap in r²SCAN is typically 20 to 30% too narrow, by our tests."], "structure": {"cell": {"a": 4.004, "b": 12.779, "c": 9.692}, "sites": [["Lu", "4a", 0, 0, 0], ["Ac", "4c", 0, 0.255, 0.25], ["S", "4c", 0, 0.9244, 0.25], ["S", "8f", 0, 0.3624, 0.5572]], "relaxed_in": "r²SCAN", "before_relaxation": {"source": "a guess, made by putting other elements into another crystal's structure, and relaxing or resizing it with learned potentials", "space_group": "Cmcm", "cell": {"a": 3.998, "b": 12.824, "c": 9.71}, "sites": [["Lu", "4a", 0, 0, 0], ["Ac", "4c", 0, 0.253, 0.25], ["S", "4c", 0, 0.9243, 0.25], ["S", "8f", 0, 0.3628, 0.5557]]}}, "values": {"formation_energy_eV_per_atom": -2.465, "energy_above_hull_meV_per_atom": 16, "cohesive_energy_eV_per_atom": 5.81, "band_gap_eV": 1.27, "gap_is_direct": false, "least_direct_gap_eV": 1.76, "density_g_per_cm3": 6.67, "volume_Å3_per_atom": 24.8, "magnetic_order": "none", "formation_energy_with_spin_orbit_eV_per_atom": -2.46, "band_gap_with_spin_orbit_eV": 1.25, "least_direct_gap_with_spin_orbit_eV": 1.76, "dimensions_of_bonding": 3, "is_polar": false, "nearest_neighbours_Å": {"Lu–S": 2.61, "Ac–S": 2.95}, "neighbours": {"Lu": "6 S (2 at 2.61 and 4 at 2.72 Å) [LuS₆ octahedron, angles 85 to 95°]", "Ac": "8 S (2 at 2.95, 4 at 3.12 and 2 at 3.28 Å)", "S1": "2 Lu at 2.61 Å (137° apart) and 2 Ac at 2.95 Å", "S2": "2 Lu at 2.72 Å (95° apart) and 3 Ac (2 at 3.12 and 1 at 3.28 Å)"}, "lowest_mixture_of_other_formulas": [{"formula": "LuAc3S6", "space_group": "Pnnm", "share_of_atoms": 0.5, "formation_energy_eV_per_atom": -2.504, "structure_is_by_analogy": true}, {"formula": "Lu3AcS6", "space_group": "P2_1/m", "share_of_atoms": 0.5, "formation_energy_eV_per_atom": -2.391, "structure_is_by_analogy": true}], "energy_above_that_mixture_meV_per_atom": -18}, "notes_on_the_results": {"notes": ["Through its 6 S, Lu shares edges with 2 Lu and 6 Ac, and corners with 2 Lu (Lu–S–Lu 137°) and 4 Ac. Through its 8 S, Ac shares faces with 2 Ac, edges with 6 Lu and 4 Ac, and corners with 4 Lu.", "The crystal lies 16 meV per atom above another structure of this formula, one built by analogy with a form of LaLuS₃, in space group Pnma. That structure has a formation energy of −2.481 eV per atom and 25.5 Å³ per atom, and is listed with 20 atoms in its primitive cell. On its own mesh of k-points, that structure's gap is 2.9 eV in r²SCAN.", "The relaxed crystal is itself among the listed phases, one built by analogy with a form of PrLuS₃.", "No moments survive from a start with parallel spins.", "The band gap is indirect, from Γ to the zone-boundary point k = (0, 1, 0). The least direct gap lies at a point near k = (0, 0.78, 0). Here k is in the reciprocal axes of the conventional cell."]}, "run_times": {"relaxation_and_ground_state": ["The learned potential PET-MAD, first guess at the structure, which DFT may not use (10 atoms): 16 s on 4 vCPUs (AMD EPYC).", "r²SCAN single point, 3 runs (10 atoms): from 13 s (24 k-points) to 50 s (48 k-points, spin-polarised) on 4 vCPUs (Intel Xeon), summing to 1.7 min.", "r²SCAN relaxation (10 atoms, 48 k-points, 6 steps): 85 s on 4 vCPUs (Intel Xeon).", "r²SCAN single point with band energies, 2 runs (10 atoms, 48 k-points): 22 s (bands at 16 k-points) and 39 s (bands at 63 k-points) on 4 vCPUs (Intel Xeon).", "r²SCAN+SOC single point with band energies (10 atoms, 24 k-points, bands at 11 k-points): 31 s on 16 vCPUs (Intel Xeon).", "Together these used 26 vCPU-minutes."]}}